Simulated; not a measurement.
{"title": "A matched pair for the selective deposition of HfO₂: HfCp(NMe₂)₃, with no inhibitor, on Ir(111) and on SiO₂", "precursor": "HfCp(NMe₂)₃ [(cyclopentadienyl)tris(dimethylamido)hafnium]", "series": ["Selective deposition: HfCp(NMe₂)₃ [(cyclopentadienyl)tris(dimethylamido)hafnium], with no inhibitor, on two surfaces. The first is each member in turn, and the second is amorphous SiO₂ with 4.1 OH per nm²", "Selective deposition: each precursor, with no inhibitor, on two surfaces. The first is bare Ir(111), and the second is amorphous SiO₂ with 4.1 OH per nm²"], "method": "Plane-wave PAW DFT, on periodic slabs. Learned potentials quenched any glass and proposed the poses and paths, and r²SCAN+rVV10 refined the lowest, so it gives the structures, bond lengths and charges. The other functionals' energies are single points on those structures, with hybrids only where the slab has a gap. A lower pose or path may exist, and only a few sorts of first reaction were searched.", "known_errors": "Such calculations failed our test of whether they predict a measured selectivity. A kinetic rule, which we fixed beforehand, turned their energies into a call of growth on one surface, on the other, or with no selectivity. It was right for 22 of 50 published cases (44%), where always saying “no selectivity” is right for 25. Of the 25 selective cases it got 6 and had 3 backwards, and it called 9 of the other 25 selective. Where all the functionals agreed it was right for 19 of 38. On 24 further cases it got 11, as does that same guess. This tests the slabs, the energies and that rule together, and says nothing of any one energy's accuracy. The simpler comparisons of rates that are given here weren't tested themselves, and neither they nor the methods' agreement should be read as a forecast of whether or where a film grows. Each surface is one small, ideal patch, which is taken to stay as it is. A rate is that of the most reactive site that was found, however scarce, so a face with few such sites can seem as reactive as one with many. Steps, grain boundaries, dirt, later reactions, the precursor's decomposition in the gas and the growth of nuclei are left out, so a ratio of first steps' rates isn't a film's selectivity. This method's transition states missed our check against measurements: r²SCAN+rVV10 put 18 of 19, mostly of small molecules on silicon and metals, lower against the gas than experiments do, and was off by 0.38 eV on average (76% of their mean size, or 3.7 decades in a rate at 250 °C), and rev-vdW-DF2 by 0.30 eV (59%). A second check judged r²SCAN+rVV10's mean errors by pass marks that we fixed beforehand. Its measurements are mostly of small molecules, and its desorptions mostly of weakly bound ones, near 200 K. The 55 free-energy barriers to desorption from metals were 22% off, mostly too high, which passes, but is no better than guessing one value for all (rev-vdW-DF2 was 30% off, mostly too low, and misses). Without Au and Ag r²SCAN+rVV10's error is 32%, which would miss. The 31 on bare oxides and graphite were 18% off, which passes (rev-vdW-DF2 was 29% off, and misses). The 20 prefactors of desorption were 1.5 decades off, mostly too high, which only just passes, but is no better than guessing one value for all. The 16 free-energy barriers to a first reaction on metals were 26% off, mostly too low, which misses (rev-vdW-DF2 was 26% off, mostly too low, and misses). The 14 free-energy barriers to a layer's decomposition on metals were 51% off, mostly too high, which misses, and is no better than guessing one value for all (rev-vdW-DF2 was 50% off, and misses). The worst was four times too high, in a perfect layer that left its fragments no free site, and 3 more layers gave no value. The 10 chances that a precursor reacts at a collision were 4.2 decades off, too high in 8, which misses, and is no better than guessing one value for all (rev-vdW-DF2 was 4.0 decades off, too high in 8, and misses). About half of those references are our estimates from the dose that saturates a face, whereas the calculation is for its best site. The 12 chances that H₂ or CH₄ reacts at a collision with a metal were 1.6 decades off, too high in 12, which passes (rev-vdW-DF2 was 1.0 decades off, too high in 10, and passes). The 43 full layers' densities were 27% off, which misses. On metals the outcome was right for 42 of 43 molecules that react on heating, and 18 of 27 that leave whole, which misses. Another 5 of its slowest cases hadn't ended. No rate was checked for a precursor of Mo, Ru or Hf, on a native oxide, or for any precursor on a layer. The SiO₂ slab isn't in its lowest form. The values here count from the slab as it was prepared, unless they say otherwise.", "definitions": "Energies are electronic ones, in eV, with no zero-point term. A binding energy, a top and a reaction energy count from the surface and the molecule apart, and are negative where they lie lower. A reaction's top is its highest saddle, or what stands in for one, and its products may lie higher still. Its barrier is that top above the whole molecule's bound state, as it's given. No barrier was searched between that state and the gas or a path's start, so the desorption barrier is taken as the binding's size. A reaction's values are those of the site where its path was followed, and its product may lie lower at another. A table of the fastest reaction's rates takes each method's own fastest at each temperature. A star marks what is bound to the surface, and ·H a molecule or ligand that has taken up a hydrogen.", "rates": {"about": "Rates are by transition-state theory, from each named method's energies on r²SCAN+rVV10's structures, with a value for each temperature. The spread is the range of the methods' logarithms. rev-vdW-DF2 and optB88-vdW are close kin, so their agreement shows little. Gases are ideal, with their translation, rigid rotation, symmetry number and spin. Calculated vibrations are r²SCAN+rVV10's harmonic ones, of the whole molecule and of the surface's light atoms that it engages. A small imaginary one counts as real, and any under 50 cm⁻¹ is raised to that. Estimated vibrations come from a rule of ours, which turns a gas's rigid motions into soft vibrations and is fitted to calculated ones, so their prefactors are only typical ones. On 919 calculated states, most of them outside that fit, it misses the free energy's thermal part by 12% on average (about 13-fold in a rate at 280 °C), and by far more with bulky ligands, so it's shifted to match a like calculated state where there is one. Every site is taken to cover 0.2 nm², to match the calculated one, to ignore its neighbours and to trap each molecule that strikes it while it's empty. Desorption follows from that by detailed balance. “At once” marks a constant over kT/h, about 10¹³ s⁻¹, where this theory fails and no spread is given. A reaction's rate is how fast an unreacted site is converted for good, if that were its only reaction. A product can fall back until its by-product leaves, or until a further step uses it up, which is assumed to take a second. Only the time that a site spends unreacted is counted, so a rate can exceed that step's. An H atom that splits off an arriving molecule on a metal is assumed not to return. The rate includes the wait for a molecule, so it can't exceed the collisions, and methods that all reach that limit may still differ on the barrier. Tunnelling, other conformers and a weakly bound molecule's free gliding are left out, so the spread isn't the whole error. These are single steps on an ideal face, and not rates of growth.", "celsius": [150, 250, 350], "pressures_Pa": {"precursor": 10}}, "surfaces": {"Ir(111)": {"is": "bare Ir(111)", "work_function_eV": {"r²SCAN+rVV10": 5.63}}, "SiO₂": {"is": "amorphous SiO₂ with 4.1 OH per nm²", "note": "This is one patch of 1.5 nm² of one glass, whose sites differ from each other and from other patches'. It has strained small rings, and hollows about 5 Å deep.", "slab's_band_edges_from_the_vacuum_eV": {"r²SCAN+rVV10": {"highest_filled": -8.15, "lowest_empty": -1.93}, "HSE06-D3(BJ)": {"highest_filled": -9.09, "lowest_empty": -1.75}}}}, "precursor_on_the_clean_surfaces": {"Ir(111)": {"cell": "1.02 nm², 64 atoms before the gas, 3×3 k-points and 570 eV", "doubts": ["Some of these results are doubtful; see the notes after them."], "whole_molecule": {"held_by": "3 bonds between its Hf and the face's Ir, 5 bonds between its C and the face's Ir and 1 bond between its N and the face's Ir", "shortest_distances_Å": {"its Hf to the face's Ir": 2.62, "its C to the face's Ir": 2.12, "its N to the face's Ir": 2.21}, "its_most_stretched_bond": "Hf–C, by 117%", "bader_charge_of_the_bound_molecule_e": 0.42, "binding_energy_eV": {"r²SCAN+rVV10": -3.95, "rev-vdW-DF2": -3.17, "optB88-vdW": -3.11, "spread": "0.84 eV (21%)"}, "vibrations": "calculated"}, "fastest_reaction_by_r²SCAN+rVV10_at_250_C": {"equation": "HfCp(NMe₂)₃ → C₁₁H₂₂HfN₃* + H*, by C–H scission", "doubts": ["Some of these results are doubtful; see the notes after them."], "sort": "scission of one of its C–H bonds", "lengths_at_its_top_Å": {"C–H, parting": 1.32}, "bader_charge_of_the_gas's_atoms_at_its_end_e": -0.03, "reaction_energy_eV": {"r²SCAN+rVV10": -3.74, "rev-vdW-DF2": -2.96, "optB88-vdW": -2.89, "spread": "0.85 eV (23%)"}, "vibrations": "calculated", "log10_prefactor_per_second_at_250_C": 13.4, "notes_on_the_results": {"doubts": ["By r²SCAN+rVV10 at 250 °C its H could return within a second, so its rate holds only if that H is carried off.", "On its path the molecule comes near its periodic image, so the values include that contact."]}}, "other_reactions": [{"equation": "HfCp(NMe₂)₃ → Hf(C₅H₅)(NMe₂)₂* + NMe₂*", "doubts": ["Some of these results are doubtful; see the notes after them."], "r²SCAN+rVV10": {"reaction_energy_eV": -3.69}, "notes_on_the_results": {"doubts": ["No barrier was found.", "At 250 °C its product mostly falls back.", "Its path starts from a shallow minimum 1.52 eV above the bound molecule in r²SCAN+rVV10, so a molecule that has settled needs at least that much.", "Its reaction energy is that of a lower form of the product, to which no way was calculated."]}}, {"equation": "HfCp(NMe₂)₃ → Hf(NMe₂)₃* + C₅H₅*", "doubts": ["Some of these results are doubtful; see the notes after them."], "r²SCAN+rVV10": {"reaction_energy_eV": -3.82}, "notes_on_the_results": {"doubts": ["On its path the molecule comes near its periodic image, so the values include that contact."]}}], "notes_on_the_results": {"doubts": ["The bound molecule comes within 1.9 Å of its periodic image, so its energy includes that contact.", "The bound molecule has a bond far longer than in the gas (Hf–C, by 117%), so it's only loosely called whole. Its binding, and the barriers that count from it, are those of a molecule that has already opened or partly come apart."]}}, "SiO₂": {"cell": "1.45 nm², 101 atoms before the gas, 1×1 k-points and 540 eV", "doubts": ["Some of these results are doubtful; see the notes after them."], "whole_molecule": {"held_by": "1 hydrogen bond between its N and the face's H", "shortest_distances_Å": {"its N to the face's H": 1.6}, "its_most_stretched_bond": "Hf–N, by 5%", "bader_charge_of_the_bound_molecule_e": 0.15, "binding_energy_eV": {"r²SCAN+rVV10": -1.3, "rev-vdW-DF2": -1.15, "optB88-vdW": -1.51, "HSE06-D3(BJ)": -1.37, "ωB97M-V": -1.32, "spread": "0.36 eV (28%)"}, "vibrations": "calculated", "desorption": {"log10_prefactor_per_second_at_250_C": 20.6, "log10_rate_constant_per_second": {"r²SCAN+rVV10": [6.2, 9.0, 10.9], "rev-vdW-DF2": [8.0, 10.4, 12.0], "optB88-vdW": [3.7, 6.9, 9.1], "HSE06-D3(BJ)": [5.4, 8.3, 10.3], "ωB97M-V": [6.0, 8.8, 10.7], "spread": [4.3, 3.5, 2.9]}}}, "fastest_reaction_by_r²SCAN+rVV10_at_250_C": {"equation": "O–H* + HfCp(NMe₂)₃ → O–Hf(C₅H₅)(NMe₂)₂* + HNMe₂", "sort": "exchange of its NMe₂ with the face's O–H", "lengths_at_its_top_Å": {"O–H, parting": 1.85, "H–N, forming": 1.02, "Hf–O, forming": 2.92}, "reaction_energy_with_the_by_product_in_the_gas_eV": {"r²SCAN+rVV10": -1.74, "rev-vdW-DF2": -1.66, "optB88-vdW": -1.95, "HSE06-D3(BJ)": -1.9, "ωB97M-V": -1.85, "spread": "0.29 eV (17%)"}, "desorption_barrier_of_the_by_product_eV": {"r²SCAN+rVV10": 0.58, "rev-vdW-DF2": 0.46, "optB88-vdW": 0.57, "HSE06-D3(BJ)": 0.44, "ωB97M-V": 0.62, "spread": "0.18 eV (31%)"}, "vibrations": "calculated"}, "other_reactions": [{"equation": "O–H* + HfCp(NMe₂)₃ → O–Hf(NMe₂)₃* + CpH", "doubts": ["Some of these results are doubtful; see the notes after them."], "r²SCAN+rVV10": {"reaction_energy_with_the_by_product_in_the_gas_eV": -0.67}, "notes_on_the_results": {"doubts": ["Another proposed path, which might be lower, came to nothing in DFT."]}}], "notes_on_the_results": {"doubts": ["One of its paths starts from a minimum at about -1.8 eV in r²SCAN+rVV10, which lies below the bound molecule but wasn't counted as whole. A molecule that settles there is held more firmly, and may face higher barriers, than is given."]}}}, "comparison": {"about": "These are calculated steps on ideal slabs, and no forecast of whether or where a film grows, even where the methods agree. A rule that we built on such steps called 22 of 50 published cases of selective deposition rightly (44%), where always saying “no selectivity” gets 25. What follows comes from the same states as the rates above. The precursor's uptake is how often an empty site gains it for at least a second. Where the bound molecule stays that long, every collision is assumed to count, less any that a calculated saddle before that state turns back. Otherwise it's the collisions times the chance of its likeliest reaction that leaves its central atom there. It has a range where a product can fall back or carry that atom off, or where the whole molecule, if it ignored its neighbours, would fill most sites but leaves within a second, as the further step that uses that state up takes a second or no time. Where r²SCAN+rVV10 has a by-product leave within that second, its calculated exit is the further step, and gives no range.", "log10_of_the_precursor's_uptake_on_Ir(111)_over_that_on_SiO₂": {"r²SCAN+rVV10": [0.0, 0.0, 0.0], "rev-vdW-DF2": [0.0, 0.0, 0.0], "optB88-vdW": [0.0, 0.0, 0.0], "spread": [0.0, 0.0, 0.0]}, "at_250_C": "By r²SCAN+rVV10, on Ir(111) the precursor binds by 3.9 eV and stays, and is assumed to be taken up at every collision, which is an upper limit, as any barrier on its way in is left out. On Ir(111) its bound state already has a bond far longer than in the gas, and so is partly reacted. On SiO₂ the precursor is taken up by reacting (O–H* + HfCp(NMe₂)₃ → O–Hf(C₅H₅)(NMe₂)₂* + HNMe₂), at about 10^4 s⁻¹. Its calculated uptake is within tenfold on the two by all 3 methods. It's over 1 s⁻¹ on both by all 3 methods."}, "run_times": {"about": "Measured hours of all the calculations that this pair draws on, most of which other records share. A card is a GPU.", "programs": ["dft", "dft", "PET-MAD-S 1.6.0", "dft-python", "simple-dftd3 1.7"], "r²SCAN+rVV10": {"core_hours": 1064.68, "card_hours": 0.39}, "rev-vdW-DF2": {"core_hours": 38.28}, "optB88-vdW": {"core_hours": 42.49}, "HSE06-D3(BJ)": {"core_hours": 2.48, "card_hours": 0.08}, "ωB97M-V": {"core_hours": 16.42, "card_hours": 0.17}, "searches, and other runs": {"core_hours": 152.83, "card_hours": 0.08}}}